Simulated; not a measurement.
{"formula": "CaAu2O4", "space_group": "I4_1/a", "property": "orbital make-up of the electronic states", "method": {"name": "r²SCAN, with Löwdin's projections of the states", "program": "our DFT code", "known_error": "In our tests on 61 crystals, our DFT code and VASP agreed within 0.05 eV on a centre and 1 point on a share nine times in ten, but another choice of orbitals often changes a share by 10 to 60% of itself, and typically moves a centre by 0.1 eV, or by 0.3 for an early metal's d and 0.7 for a metal's p."}, "notes": ["Our DFT code projects the states on free atoms' orbitals, made orthogonal by Löwdin's method, and our own script averages over energy, so counts and shares are approximate.", "A shell's centre is the mean energy of the middle 80% of its filled states, over all its element's atoms, and its marks are the means around their 10% and 90% points. Its count includes its share of the bonds, so a formally empty shell has one too.", "What a shell has below the lowest energy that is counted, as in the 2s bands of N, O and F, is left out, so its count can be short.", "Energies are from the valence-band top, and states are counted down to −12 eV. A shell may have gaps between its marks, so its centre is a mean and needn't be a level. Weight in a distant band can pull a mark far out, and the centre too.", "The shares of the highest filled and the lowest empty state are means over any states that are degenerate with them. Those within 0.3 eV can differ, since a flatter band nearby can outweigh that state.", "The rest of the states lies in shells that aren't named, such as most elements' outer s, or in no orbital, as between the atoms. Most metals' empty p shells aren't projected on, so their neighbours' counts and shares take in part of that weight.", "The empty d shell of Ca is projected on for the shares, and not for the counts.", "The d shell of Ca is wide enough to take in part of the neighbours' states, so its weight in the filled states can be too high.", "These states are calculated without spin–orbit coupling, which would split Au 5d.", "The remaining notes are on the crystal's structure and ground state.", "The measured crystal that matches it was made under high pressure, and may be only metastable at normal pressure.", "In our tests on compounds of Rh, Ir, Pd, Pt or Au with oxygen or a halogen, the gap in r²SCAN was typically 30 to 50% narrower than HSE06's, which may itself be too wide.", "With spin–orbit coupling a gap in r²SCAN is usually too narrow, so it needn't be nearer the real one than the gap without."], "structure": {"origin_choice": 2, "cell": {"a": 6.012, "c": 10.069}, "sites": [["Ca", "4a", 0, 0.25, 0.125], ["Au", "8d", 0, 0, 0.5], ["O", "16f", 0.1564, 0.0445, 0.3256]], "relaxed_in": "r²SCAN", "starting_structure": "a measured one from the Crystallography Open Database"}, "values": {"filled_shells": {"Au 5d": {"electrons_per_atom": 8.8, "centre_eV": -3.83, "lower_mark_eV": -6.3, "upper_mark_eV": -0.9}, "O 2p": {"electrons_per_atom": 5.0, "centre_eV": -2.81, "lower_mark_eV": -6.2, "upper_mark_eV": -0.5}}, "shares_within_0.3_eV_of_the_valence_band_top_percent": {"O 2p": 65, "Au 5d": 31, "Ca 3d": 2, "the rest": 2}, "shares_within_0.3_eV_of_the_conduction_band_bottom_percent": {"O 2p": 45, "Au 5d": 43, "Ca 3d": 3, "the rest": 9}, "shares_of_the_highest_filled_state_percent": {"O 2p": 64, "Au 5d": 32, "Ca 3d": 2, "the rest": 2}, "shares_of_the_lowest_empty_state_percent": {"Au 5d": 45, "O 2p": 41, "Ca 3d": 5, "the rest": 8}}, "ground_state": {"method": "r²SCAN", "program": "our DFT code", "energy_above_hull_meV_per_atom": 0, "magnetic_order": "none"}, "run_times": {"this_property": ["Our DFT code, r²SCAN single point with density of states, 2 runs (14 atoms, 5×5×5 k-mesh, 11×11×11 k-mesh for the density of states): 10 to 11 s each on 16 vCPUs (AMD EPYC).", "Of these, the runs added for the analysis of the shells used 2.7 vCPU-minutes.", "Of these, the runs added for the analysis of the band edges used 2.9 vCPU-minutes."]}}